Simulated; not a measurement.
{"formula": "FeAl(BO3)2", "space_group": "R-3", "property": "magnetic ordering temperature, exchange couplings and magnons", "method": {"name": "r²SCAN+U (U = 2.5 eV on Fe) fit to collinear orders' energies, with a classical Monte Carlo", "program": "The DFT code and UppASD 6.0.2", "known_error": "On oxides and fluorides with a U it was mostly too low, and came within a quarter of the measured ordering temperature for 7 of 9 in our first test but only 1 of 11 in a second, where it gave 0.1 to 2 times the measured one, and it was far too high for a ferromagnetic iodide."}, "notes": ["These values belong to the calculated collinear order, which may well not be the real one, and another order would have others.", "The couplings are from the energies of collinear orders, with the relaxed crystal held. 20 runs were made, in cells of up to 40 atoms. The k-meshes have 30 to 75 points.", "The model leaves out anisotropy, which can hold a collinear order against a small gain.", "The Curie–Weiss temperature is much rougher than an ordering temperature, and can have the wrong sign where couplings compete.", "A coupling's neighbours are the number of such pairs that an atom of its first site has, on average.", "With the same couplings, quantum spins S would have mean-field and Curie–Weiss temperatures (S + 1)/S times as large as these classical ones.", "With a U the couplings and magnons may still be too strong. Classical spins order too low, which can hide that in the temperature.", "The remaining notes are on the crystal's structure and ground state.", "In our tests on oxides, the gap in r²SCAN with a U missed measured ones by 0.5 eV on average, and was about as often too wide as too narrow.", "r²SCAN+U can choose the wrong magnetic order, or give one to a crystal that really has none."], "caution": "Some of these results are doubtful; see the notes after them.", "values": {"neel_temperature_K": null, "mean_field_temperature_K": null, "curie_weiss_temperature_K": -10, "model_keeps_the_order": false, "magnon_bandwidth_meV": null, "mean_spins_with_what_they_induce_μB": {"Fe": 5.0}, "chief_couplings": [{"pair": "Fe–Fe", "distance_Å": 4.55, "neighbours": 6, "spins": "67% opposed", "J_meV": -0.13}, {"pair": "Fe–Fe", "distance_Å": 5.4, "neighbours": 6, "spins": "67% opposed", "J_meV": -0.14}, {"pair": "Fe–Fe", "distance_Å": 7.06, "neighbours": 6, "spins": "parallel", "J_meV": -0.04}, {"pair": "Fe–Fe", "distance_Å": 7.88, "neighbours": 6, "spins": "67% opposed", "J_meV": -0.09}, {"pair": "Fe–Fe", "distance_Å": 8.4, "neighbours": 6, "spins": "67% opposed", "J_meV": -0.03}, {"pair": "Fe–Fe", "distance_Å": 9.1, "neighbours": 6, "spins": "parallel", "J_meV": -0.01}]}, "structure": {"cell": {"a": 4.551, "c": 14.162}, "sites": [["Fe", "3a", 0, 0, 0], ["Al", "3b", 0, 0, 0.5], ["B", "6c", 0, 0, 0.2462], ["O", "18f", 0.0141, 0.3093, 0.2468]], "relaxed_in": "r²SCAN+U (U = 2.5 eV on Fe)", "starting_structure": "a calculated one from the Alexandria database"}, "ground_state": {"method": "r²SCAN+U", "program": "dft", "energy_above_hull_meV_per_atom": 5, "magnetic_order": "antiferromagnetic"}, "notes_on_the_results": {"notes": ["They are fitted to E = −Σ J e·e over pairs of unit vectors, so a positive J favours parallel spins. There are 7 couplings, out to 9.1 Å, which take in those of longer bonds. Of the couplings, 1 is too small to tell from none, and taken as none. The fit misses the energies by 0.00 meV per spin, where those energies span 1.6 meV per spin.", "All of one atom's couplings add up to: Fe +0.50 meV. In such a sum each counts as positive where it favours this order. In the model, parallel spins lie 1.6 meV per spin above this order, with the structure held.", "Cooled in UppASD, the model ends in a spiral or canted state, 0.07 meV per spin below this order. That gain is 22.5% of the cooled state's energy. In that state the Fe–Fe pairs at 4.55 Å that are opposed in this order have a mean cosine of −0.45, and the Fe–Fe pairs at 5.40 Å that are parallel in this order have a mean cosine of −0.14.", "In a classical Monte Carlo (UppASD) the cooled state orders at 1.3 K, against 2.5 K in mean field. Since that state isn't the collinear order that was calculated, neither of its temperatures is given as a value."]}, "run_times": {"this_property": ["r²SCAN+U single point, 18 runs (spin-polarised): from 7 s (20 atoms, 60 k-points) to 16 s (40 atoms, 36 k-points) on 16 vCPUs (AMD EPYC), summing to 3.5 min.", "r²SCAN+U single point, 2 runs (20 atoms, 50 k-points, spin-polarised): 11 to 14 s each on 4 vCPUs (AMD EPYC).", "UppASD, classical Heisenberg Monte Carlo temperature scan with the model's ground state (2 spins and 36 couplings per cell, supercells of some thousands of spins): 27 s on 16 vCPUs (Intel Xeon).", "Together these used 65 vCPU-minutes."]}}